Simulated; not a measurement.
{"formula": "CrSbTe3", "space_group": "Pnma", "property": "band gap", "method": {"name": "HSE06, without phonons or spin–orbit coupling, but for the values that name the coupling", "program": "dft", "known_error": "In our tests on 44 magnetic insulators of 3d metals, HSE06 missed the measured gap, mostly an edge of absorption, by 0.7 eV on average, and was usually too wide."}, "notes": ["Whether the gap is direct is judged in the zone of the magnetic cell, which is twice as large as the crystal's primitive cell and folds its bands.", "HSE06 can open a false gap in a magnetic chalcogenide, pnictide or intermetallic compound of V, Cr, Fe, Co or Ni that is really a metal, or make a real gap far too wide: in one of our tests three times the measured one.", "That is with the moments along c, and is only an estimate, since a magnet's band edges may be other states in the two methods.", "The remaining notes are on the crystal's structure and ground state.", "r²SCAN+rVV10 can choose the wrong magnetic order, or give one to a crystal that really has none."], "caution": "The crystal's structure or ground state is in some doubt; see the notes after the results.", "values": {"band_gap_eV": 0.96, "gap_type": "indirect", "least_direct_gap_eV": 1.01, "band_gap_with_spin_orbit_eV": 0.83}, "structure": {"cell": {"a": 9.963, "b": 4.102, "c": 14.308}, "sites": [["Cr", "4c", 0.1605, 0.25, 0.0421], ["Sb", "4c", 0.0273, 0.25, 0.6553], ["Te", "4c", 0.1713, 0.25, 0.4787], ["Te", "4c", 0.2877, 0.25, 0.2125], ["Te", "4c", 0.4954, 0.25, 0.6083]], "relaxed_in": "r²SCAN+rVV10", "starting_structure": "a guess, made by putting other elements into another crystal's structure, and relaxing or resizing it with learned potentials"}, "ground_state": {"method": "r²SCAN+rVV10", "program": "dft", "energy_above_hull_meV_per_atom": 2, "band_gap_eV": 0.68, "band_gap_with_spin_orbit_eV": 0.54, "magnetic_order": "antiferromagnetic"}, "notes_on_the_results": {"notes": ["The gap with spin–orbit coupling is HSE06's, less the 0.13 eV that the coupling takes from the gap in r²SCAN+rVV10 on this structure.", "The remaining notes are on the crystal's structure and ground state.", "The ground state's band edges weren't searched for again with spin–orbit coupling, so its gap with that may be too wide."]}, "run_times": {"this_property": ["HSE06 single point with band energies, 2 runs (40 atoms, 4 k-points, bands at 1 k-point, spin-polarised): 57 to 77 s each on 32 vCPUs (AMD EPYC).", "PBEsol+U single point, 6 runs (40 atoms, 4 k-points, spin-polarised): 24 to 37 s each on 4 vCPUs (AMD EPYC), summing to 3.1 min.", "PBEsol+U search for the lowest filling of the orbitals (40 atoms, 4 k-points, spin-polarised, light settings): 66 s on 4 vCPUs (AMD EPYC).", "Together these used 88 vCPU-minutes."]}}